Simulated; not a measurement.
{"formula": "Rb2K3TlBr6", "space_group": "C2/m", "property": "electric field gradients and quadrupole couplings", "method": {"name": "r²SCAN+rVV10", "program": "dft", "known_error": "In our tests on 74 crystals, 83 quadrupole couplings of various elements lay typically 10% from the measured ones, and within 25% four times in five, though small ones can be far off."}, "notes": ["The gradients are for atoms at rest. Vzz is the tensor's principal value of largest size. A coupling is the size of eQVzz/h, for the isotope's tabulated quadrupole moment Q (Stone, IAEA, INDC(NDS)-0833, 2021). A site's number counts its element's sites in the structure's order.", "Spin–orbit coupling is left out, which can move the gradients at and beside Tl. In our tests it moved some heavy elements' by next to nothing, and Bi's in Bi₂Se₃ by over half.", "We haven't compared a gradient at Tl with measurement, so the known error doesn't cover it.", "The remaining notes are on the crystal's structure and ground state.", "Without spin–orbit coupling, the gap in r²SCAN+rVV10 of a halide of Tl or Pb is typically about 10% too narrow.", "With spin–orbit coupling a gap in r²SCAN+rVV10 is usually too narrow, so it needn't be nearer the real one than the gap without."], "caution": "Some of these results are doubtful; see the notes after them.", "structure": {"cell": {"a": 20.533, "b": 4.693, "c": 9.43, "beta": 103.7}, "sites": [["Rb", "4i", 0.3344, 0, 0.1692], ["K", "2a", 0, 0, 0], ["K", "4i", 0.3334, 0, 0.6663], ["Tl", "2c", 0, 0, 0.5], ["Br", "4i", 0.1639, 0, 0.0902], ["Br", "4i", 0.1675, 0, 0.574], ["Br", "4i", 0.4966, 0, 0.7517]], "relaxed_in": "r²SCAN+rVV10", "starting_structure": "a calculated one from the Alexandria database"}, "values": {"sites": {"Rb": {"Vzz_1e21_V_per_m2": -0.73, "asymmetry": 0.38, "isotope": "87Rb", "quadrupole_coupling_size_MHz": 2.34, "highest_NQR_line_MHz": 1.2}, "K1": {"Vzz_1e21_V_per_m2": -0.35, "asymmetry": 0.31, "isotope": "39K", "quadrupole_coupling_size_MHz": 0.516, "highest_NQR_line_MHz": 0.262}, "K2": {"Vzz_1e21_V_per_m2": -0.21, "asymmetry": 0.95, "isotope": "39K", "quadrupole_coupling_size_MHz": 0.313, "highest_NQR_line_MHz": 0.178}, "Tl": {"Vzz_1e21_V_per_m2": -1.39, "asymmetry": 0.24}, "Br1": {"Vzz_1e21_V_per_m2": 0.198, "asymmetry": 0.72, "Vzz_axis": "at 18° to its shortest bond (to K)", "isotope": "79Br", "quadrupole_coupling_size_MHz": 1.48, "highest_NQR_line_MHz": 0.8}, "Br2": {"Vzz_1e21_V_per_m2": 3.2, "asymmetry": 0.02, "Vzz_axis": "along its bonds to K and Tl", "isotope": "79Br", "quadrupole_coupling_size_MHz": 23.9, "highest_NQR_line_MHz": 11.9}, "Br3": {"Vzz_1e21_V_per_m2": -3.26, "asymmetry": 0.19, "Vzz_axis": "along its bonds to K and Rb", "isotope": "79Br", "quadrupole_coupling_size_MHz": 24.3, "highest_NQR_line_MHz": 12.2}}}, "ground_state": {"method": "r²SCAN+rVV10", "program": "dft", "energy_above_hull_meV_per_atom": 9, "magnetic_order": "none"}, "notes_on_the_results": {"notes": ["By Löwdin's projections, Br1's p orbital along the axis of Vzz holds 1.93 electrons, and the two across it 1.93 each on average; Br2's p orbital along the axis of Vzz holds 1.87 electrons, and the two across it 1.93 each on average; Br3's p orbital along the axis of Vzz holds 1.92 electrons, and the two across it 1.86 each on average. These counts move charge from anions to cations, so they compare only between sites with like neighbours, and to about 0.03 electron. In our tests an imbalance of under 0.2 electron followed the gradient poorly.", "Where the asymmetry is near 1, Vzz's sign and axis say little."]}, "run_times": {"this_property": ["r²SCAN+rVV10 single point with electric field gradients (12 atoms, 96 k-points): 15 s on 16 vCPUs (Intel Xeon).", "r²SCAN+rVV10 single point (12 atoms, 96 k-points): 16 s on 16 vCPUs (Intel Xeon).", "Together these used 8.3 vCPU-minutes."]}}